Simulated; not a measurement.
{"formula": "ScPd6Sn2", "space_group": "C2/m", "property": "orbital make-up of the electronic states", "method": {"name": "r²SCAN, with Löwdin's projections of the states", "program": "our DFT code", "known_error": "In our tests on 61 crystals, our DFT code and VASP agreed within 0.05 eV on a centre and 1 point on a share nine times in ten, but another choice of orbitals often changes a share by 10 to 60% of itself, and typically moves a centre by 0.1 eV, or by 0.3 for an early metal's d and 0.7 for a metal's p."}, "notes": ["Our DFT code projects the states on free atoms' orbitals, made orthogonal by Löwdin's method, and our own script averages over energy, so counts and shares are approximate.", "A shell's centre is the mean energy of the middle 80% of its filled states, over all its element's atoms, and its marks are the means around their 10% and 90% points. Its count includes its share of the bonds, so a formally empty shell has one too.", "Energies are from the Fermi level, and states are counted down to −12 eV, or −17 for Sc 3d, Sn 5s and Sn 5p. A shell may have gaps between its marks, so its centre is a mean and needn't be a level. Weight in a distant band can pull a mark far out, and the centre too.", "Densities of states are of both spins, and are converged to about 5%, except beside narrow peaks and in dips. Those at the Fermi level are averaged over about 0.1 eV, so beside a steep edge they take in its tail.", "The rest of the states lies in shells that aren't named, such as most elements' outer s, or in no orbital, as between the atoms. Most metals' empty p shells aren't projected on, so their neighbours' counts and shares take in part of that weight.", "The d shell of Sc is wide enough to take in part of the neighbours' states, so its weight in the filled states and at the Fermi level can be too high.", "These states are calculated without spin–orbit coupling, which would split Sn 5p."], "values": {"filled_shells": {"Sc 3d": {"electrons_per_atom": 1.8, "centre_eV": -3.01, "lower_mark_eV": -5.7, "upper_mark_eV": -0.5}, "Pd 4d": {"electrons_per_atom": 9.4, "centre_eV": -3.17, "lower_mark_eV": -4.9, "upper_mark_eV": -1.5}, "Sn 5s": {"electrons_per_atom": 1.3, "centre_eV": -8.35, "lower_mark_eV": -9.5, "upper_mark_eV": -2.6}, "Sn 5p": {"electrons_per_atom": 2.8, "centre_eV": -3.85, "lower_mark_eV": -5.8, "upper_mark_eV": -0.7}}, "states_at_the_fermi_level_per_eV_per_atom": 0.34, "mean_states_per_eV_per_atom_in_ranges_from_the_fermi_level": {"−1.5 to 0 eV": 0.55, "−0.3 to 0 eV": 0.33, "0 to 0.3 eV": 0.34, "0 to 1.5 eV": 0.4}, "shares_at_the_fermi_level_percent": {"Pd 4d": 42, "Sn 5p": 25, "Sc 3d": 14, "Sn 5s": 4, "the rest": 15}, "states_at_the_fermi_level_per_eV_per_atom_of_its_element": {"Sc 3d": 0.43, "Pd 4d": 0.21, "Sn 5s": 0.056, "Sn 5p": 0.38}}, "structure": {"cell": {"a": 8.787, "b": 4.215, "c": 8.297, "beta": 104.2}, "sites": [["Sc", "2a", 0, 0, 0], ["Pd", "4i", 0.0109, 0, 0.3239], ["Pd", "4i", 0.3405, 0, 0.4398], ["Pd", "4i", 0.3453, 0, 0.0978], ["Sn", "4i", 0.3076, 0, 0.7516]], "relaxed_in": "r²SCAN", "starting_structure": "a calculated one from the Alexandria database"}, "ground_state": {"method": "r²SCAN", "program": "our DFT code", "energy_above_hull_meV_per_atom": 29, "magnetic_order": "none"}, "notes_on_the_results": {"notes": ["Within 1.5 eV of the Fermi level the density of states, per eV and atom and averaged over about 0.1 eV, is highest (0.77) at −1.20 eV. Within 1.5 eV of the Fermi level it is lowest (0.26) at +1.20 eV."]}, "run_times": {"this_property": ["Our DFT code, r²SCAN single point with density of states (9 atoms, 405 k-points, 2,312-point k-mesh for the density of states): 40 s on 16 vCPUs (AMD EPYC)."]}}